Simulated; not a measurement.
{"material": "β-Al₀.₇₅Ga₁.₂₅O₃/β-Al₁.₅Ga₀.₅O₃ on β-Al₀.₇₅Ga₁.₂₅O₃(010)", "family": "junctions of β-Ga₂O₃'s alloys", "design": {"substrate": "beta-Al0.75Ga1.25O3", "face": "010", "first": "beta-Al0.75Ga1.25O3", "second": "beta-Al1.5Ga0.5O3"}, "junction": "β-Al₀.₇₅Ga₁.₂₅O₃/β-Al₁.₅Ga₀.₅O₃ on β-Al₀.₇₅Ga₁.₂₅O₃(010)", "structure": "β-gallia", "substrate": "β-Al₀.₇₅Ga₁.₂₅O₃", "face": "(010)", "method": {"program": "dft", "version": "0.2.0 for most permittivities and relaxations of superlattices", "settings": "PAW at 520 eV. Each layer is relaxed in r²SCAN as a strained bulk crystal. Its band edges are those of a dielectric-dependent hybrid, which is PBE0 with its share of exact exchange set once to the inverse of the layer's electronic permittivity in r²SCAN. r²SCAN adds the shifts from a finer k-mesh and from spin–orbit coupling. The potentials at the atoms of an r²SCAN superlattice line up the two layers, whose middles are held while the interfaces relax, and the barriers are the mean of its two interfaces'."}, "check_against_measurements": {"summary": "The barrier for electrons was compared with 10 measured junctions of β-(Al,Ga)₂O₃ on β-Ga₂O₃ (Bhuiyan et al., 2020, 2021 and 2023; Wakabayashi et al., 2018), each a valence offset from photoemission plus measured gaps, with up to 52% Al, which was rounded to eighths. Its mean error was 0.07 eV in a value and 0.12 eV in a change between two junctions, but nine of the ten come from one laboratory and are uncertain by 0.15 to 0.2 eV, and four are on (100), which isn't offered here since its calculated value depends by up to 0.2 eV on where the alloy's cell is cut. The barrier for holes, on which the type of alignment rests, failed its check, and the face's effect, alloys with In or more Al, other substrates and the gaps are unchecked.", "properties": {"barrier for electrons": {"bar": "met", "least_change_taken_as_resolved": "0.2 eV"}}, "failed": {"barrier for holes": "an error in a change of 0.133 eV, against a bar of 0.06 and 0.125 for predicting no change"}}, "warnings": "An alloy is one small ordered cell, the interfaces are undoped, and the atoms don't vibrate. Whether a layer could be grown, or would relax its strain, separate or take another structure, is untested.", "definitions": "The barrier for electrons is the second layer's conduction edge less the first's, and that for holes is the first's valence edge less the second's. Of the four methods, the last is the result, and the only one that the check against measurements speaks of. The substrate only sets the lattice in the plane. Strain is positive under tension, against a lattice that in an alloy is interpolated linearly between calculated ones.", "barriers_from_the_first_layer_into_the_second_eV": {"r²SCAN": {"electrons": 0.671, "holes": -0.071}, "HSE06": {"electrons": 0.63, "holes": -0.037}, "dielectric-dependent hybrid": {"electrons": 0.731, "holes": 0.157}, "that hybrid with spin–orbit coupling": {"electrons": 0.731, "holes": 0.157}}, "calculated_alignment": "straddling (type I)", "layers": [{"material": "β-Al₀.₇₅Ga₁.₂₅O₃", "is_an_ordered_model_of_an_alloy": true, "strains_along_the_cell_vectors_in_the_plane_percent": [0.0, 0.0], "principal_strains_in_the_plane_percent": [-0.0, 0.0], "strain_along_the_growth_percent": -0.58, "mean_bonds_A": {"Al–O": 1.932, "Ga–O": 1.984, "Ga–O in tetrahedra": 1.841}, "electronic_permittivity_r2scan": 3.44, "share_of_exact_exchange": 0.29, "orbitals_of_the_edges_r2scan": {"valence": {"O 2p": 0.985, "Ga 3d": 0.005}, "conduction": {"O 2s": 0.309, "O 2p": 0.053, "Al 3s": 0.129, "Ga 4s": 0.496, "Ga 4p": 0.012}}, "gap_eV": {"r²SCAN": 3.689, "HSE06": 4.825, "dielectric-dependent hybrid": 5.972, "that hybrid with spin–orbit coupling": 5.973}, "structure_before_relaxing_A": {"symbols": ["O", "O", "O", "O", "O", "O", "O", "O", "O", "O", "O", "O", "Al", "Al", "Al", "Ga", "Ga", "Ga", "Ga", "Ga"], "cell": [[5.738, 0.0, 0.0], [-2.903396, 11.732079, 0.0], [0.0, 0.0, 2.991]], "positions": [[0.15212, 1.935793, 0.0], [2.728206, 2.02965, 0.0], [0.034582, 5.819111, 0.0], [2.800022, 5.912968, 0.0], [0.106397, 9.70243, 0.0], [2.682484, 9.796286, 0.0], [4.25172, 0.046928, 1.4955], [1.558095, 3.83639, 1.4955], [4.134182, 3.930247, 1.4955], [-1.299578, 7.801833, 1.4955], [1.276508, 7.895689, 1.4955], [-1.417117, 11.685151, 1.4955], [2.949113, 3.988907, 0.0], [-0.114509, 7.743172, 0.0], [1.337189, 1.877133, 1.4955], [1.497415, 9.854947, 1.4955], [4.300404, 1.055887, 0.0], [-1.4658, 10.676192, 0.0], [-0.014102, 4.810153, 1.4955], [2.848706, 6.921927, 1.4955]]}, "structure_after_relaxing_A": {"symbols": ["O", "O", "O", "O", "O", "O", "O", "O", "O", "O", "O", "O", "Al", "Al", "Al", "Ga", "Ga", "Ga", "Ga", "Ga"], "cell": [[5.738, 0.0, 0.0], [-2.903396, 11.732079, 0.0], [0.0, 0.0, 2.973587]], "positions": [[0.208004, 1.953868, 0.0], [2.710891, 2.075685, 0.0], [0.019542, 5.85516, 0.0], [2.798989, 5.834285, 0.0], [0.080509, 9.649936, 0.0], [2.70541, 9.78351, 0.0], [4.257364, 0.053898, 1.486793], [1.571164, 3.815975, 1.486793], [4.086894, 3.926455, 1.486793], [-1.266184, 7.754303, 1.486793], [1.24166, 7.859703, 1.486793], [-1.412066, 11.775427, 1.486793], [2.919724, 3.990357, 0.0], [-0.10968, 7.711602, 0.0], [1.368629, 1.90306, 1.486793], [1.4819, 9.856323, 1.486793], [4.317412, 1.122059, 0.0], [-1.453386, 10.705687, 0.0], [-0.030738, 4.787496, 1.486793], [2.850003, 6.906006, 1.486793]]}}, {"material": "β-Al₁.₅Ga₀.₅O₃", "is_an_ordered_model_of_an_alloy": true, "strains_along_the_cell_vectors_in_the_plane_percent": [1.25, 1.4], "principal_strains_in_the_plane_percent": [1.24, 1.46], "strain_along_the_growth_percent": -1.01, "mean_bonds_A": {"Al–O": 1.938, "Al–O in tetrahedra": 1.78, "Ga–O in tetrahedra": 1.846}, "electronic_permittivity_r2scan": 3.17, "share_of_exact_exchange": 0.316, "orbitals_of_the_edges_r2scan": {"valence": {"O 2p": 0.98, "Al 3p": 0.01}, "conduction": {"O 2s": 0.292, "O 2p": 0.088, "Al 3s": 0.256, "Al 3p": 0.016, "Ga 4s": 0.339, "Ga 4p": 0.009}}, "gap_eV": {"r²SCAN": 4.289, "HSE06": 5.418, "dielectric-dependent hybrid": 6.861, "that hybrid with spin–orbit coupling": 6.861}, "structure_before_relaxing_A": {"symbols": ["O", "O", "O", "O", "O", "O", "O", "O", "O", "O", "O", "O", "Al", "Al", "Al", "Al", "Al", "Al", "Ga", "Ga"], "cell": [[5.738, 0.0, 0.0], [-2.903396, 11.732079, 0.0], [0.0, 0.0, 2.918484]], "positions": [[0.15212, 1.935793, 0.0], [2.728206, 2.02965, 0.0], [0.034582, 5.819111, 0.0], [2.800022, 5.912968, 0.0], [0.106397, 9.70243, 0.0], [2.682484, 9.796286, 0.0], [4.25172, 0.046928, 1.459242], [1.558095, 3.83639, 1.459242], [4.134182, 3.930247, 1.459242], [-1.299578, 7.801833, 1.459242], [1.276508, 7.895689, 1.459242], [-1.417117, 11.685151, 1.459242], [2.949113, 3.988907, 0.0], [-0.114509, 7.743172, 0.0], [1.337189, 1.877133, 1.459242], [1.497415, 9.854947, 1.459242], [4.300404, 1.055887, 0.0], [-1.4658, 10.676192, 0.0], [-0.014102, 4.810153, 1.459242], [2.848706, 6.921927, 1.459242]]}, "structure_after_relaxing_A": {"symbols": ["O", "O", "O", "O", "O", "O", "O", "O", "O", "O", "O", "O", "Al", "Al", "Al", "Al", "Al", "Al", "Ga", "Ga"], "cell": [[5.738, 0.0, 0.0], [-2.903396, 11.732079, 0.0], [0.0, 0.0, 2.912342]], "positions": [[0.170007, 1.836134, 0.0], [2.750949, 2.001434, 0.0], [0.040668, 5.899632, 0.0], [2.793936, 5.832448, 0.0], [0.083655, 9.730645, 0.0], [2.664597, 9.895945, 0.0], [4.245933, 0.072703, 1.456171], [1.561879, 3.76636, 1.456171], [4.100002, 3.919476, 1.456171], [-1.265398, 7.812603, 1.456171], [1.272725, 7.965719, 1.456171], [-1.411329, 11.659376, 1.456171], [2.913899, 3.954294, 0.0], [-0.079295, 7.777785, 0.0], [1.363612, 1.808365, 1.456171], [1.470992, 9.923715, 1.456171], [4.309773, 1.061557, 0.0], [-1.47517, 10.670522, 0.0], [-0.019249, 4.791314, 1.456171], [2.853853, 6.940765, 1.456171]]}}], "superlattice": {"thicknesses_A": {"β-Al₀.₇₅Ga₁.₂₅O₃": 10.4, "β-Al₁.₅Ga₀.₅O₃": 10.2}, "atoms_held": [2, 5, 9, 12, 16, 19, 22, 25, 29, 32, 36, 39, 44, 47, 50, 53, 58, 61, 64, 67, 71, 74, 78, 81, 85, 88, 93, 96, 100, 103, 107, 110, 113, 116, 121, 124, 127, 130, 135, 138], "structure_before_relaxing_A": {"symbols": ["O", "O", "O", "O", "O", "O", "O", "O", "O", "O", "O", "O", "O", "O", "O", "O", "O", "O", "O", "O", "O", "O", "O", "O", "O", "O", "O", "O", "O", "O", "O", "O", "O", "O", "O", "O", "O", "O", "O", "O", "O", "O", "Al", "Al", "Al", "Al", "Al", "Al", "Al", "Al", "Al", "Al", "Ga", "Ga", "Ga", "Ga", "Ga", "Ga", "Ga", "Ga", "Ga", "Ga", "Ga", "Ga", "Ga", "Ga", "Ga", "Ga", "Ga", "Ga", "O", "O", "O", "O", "O", "O", "O", "O", "O", "O", "O", "O", "O", "O", "O", "O", "O", "O", "O", "O", "O", "O", "O", "O", "O", "O", "O", "O", "O", "O", "O", "O", "O", "O", "O", "O", "O", "O", "O", "O", "O", "O", "Al", "Al", "Al", "Al", "Al", "Al", "Al", "Al", "Al", "Al", "Al", "Al", "Al", "Al", "Al", "Al", "Al", "Al", "Al", "Al", "Al", "Ga", "Ga", "Ga", "Ga", "Ga", "Ga", "Ga"], "cell": [[5.738, 0.0, 0.0], [-2.903396, 11.732079, 0.0], [0.0, 0.0, 20.600752]], "positions": [[0.208004, 1.953868, 0.0], [0.208004, 1.953868, 2.973587], [0.208004, 1.953868, 5.947174], [0.208004, 1.953868, 8.920761], [2.710891, 2.075685, 2.973587], [2.710891, 2.075685, 5.947174], [2.710891, 2.075685, 8.920761], [0.019542, 5.85516, 0.0], [0.019542, 5.85516, 2.973587], [0.019542, 5.85516, 5.947174], [0.019542, 5.85516, 8.920761], [2.798989, 5.834285, 2.973587], [2.798989, 5.834285, 5.947174], [2.798989, 5.834285, 8.920761], [0.080509, 9.649936, 0.0], [0.080509, 9.649936, 2.973587], [0.080509, 9.649936, 5.947174], [0.080509, 9.649936, 8.920761], [2.70541, 9.78351, 2.973587], [2.70541, 9.78351, 5.947174], [2.70541, 9.78351, 8.920761], [4.257364, 0.053898, 1.486793], [4.257364, 0.053898, 4.46038], [4.257364, 0.053898, 7.433967], [1.571164, 3.815975, 1.486793], [1.571164, 3.815975, 4.46038], [1.571164, 3.815975, 7.433967], [1.571164, 3.815975, 10.407554], [4.086894, 3.926455, 1.486793], [4.086894, 3.926455, 4.46038], [4.086894, 3.926455, 7.433967], [-1.266184, 7.754303, 1.486793], [-1.266184, 7.754303, 4.46038], [-1.266184, 7.754303, 7.433967], [-1.266184, 7.754303, 10.407554], [1.24166, 7.859703, 1.486793], [1.24166, 7.859703, 4.46038], [1.24166, 7.859703, 7.433967], [1.49133, 0.043348, 1.486793], [1.49133, 0.043348, 4.46038], [1.49133, 0.043348, 7.433967], [1.49133, 0.043348, 10.407554], [2.919724, 3.990357, 0.0], [2.919724, 3.990357, 2.973587], [2.919724, 3.990357, 5.947174], [2.919724, 3.990357, 8.920761], [-0.10968, 7.711602, 2.973587], [-0.10968, 7.711602, 5.947174], [-0.10968, 7.711602, 8.920761], [1.368629, 1.90306, 1.486793], [1.368629, 1.90306, 4.46038], [1.368629, 1.90306, 7.433967], [1.4819, 9.856323, 1.486793], [1.4819, 9.856323, 4.46038], [1.4819, 9.856323, 7.433967], [1.4819, 9.856323, 10.407554], [4.317412, 1.122059, 0.0], [4.317412, 1.122059, 2.973587], [4.317412, 1.122059, 5.947174], [4.317412, 1.122059, 8.920761], [-1.453386, 10.705687, 2.973587], [-1.453386, 10.705687, 5.947174], [-1.453386, 10.705687, 8.920761], [-0.030738, 4.787496, 1.486793], [-0.030738, 4.787496, 4.46038], [-0.030738, 4.787496, 7.433967], [2.850003, 6.906006, 1.486793], [2.850003, 6.906006, 4.46038], [2.850003, 6.906006, 7.433967], [2.850003, 6.906006, 10.407554], [0.170007, 1.836134, 11.863726], [0.170007, 1.836134, 14.776068], [0.170007, 1.836134, 17.68841], [2.750949, 2.001434, 11.863726], [2.750949, 2.001434, 14.776068], [2.750949, 2.001434, 17.68841], [2.750949, 2.001434, 0.0], [0.040668, 5.899632, 11.863726], [0.040668, 5.899632, 14.776068], [0.040668, 5.899632, 17.68841], [2.793936, 5.832448, 11.863726], [2.793936, 5.832448, 14.776068], [2.793936, 5.832448, 17.68841], [2.793936, 5.832448, 0.0], [0.083655, 9.730645, 11.863726], [0.083655, 9.730645, 14.776068], [0.083655, 9.730645, 17.68841], [2.664597, 9.895945, 11.863726], [2.664597, 9.895945, 14.776068], [2.664597, 9.895945, 17.68841], [2.664597, 9.895945, 0.0], [4.245933, 0.072703, 10.407555], [4.245933, 0.072703, 13.319896], [4.245933, 0.072703, 16.232239], [4.245933, 0.072703, 19.14458], [1.561879, 3.76636, 13.319896], [1.561879, 3.76636, 16.232239], [1.561879, 3.76636, 19.14458], [4.100002, 3.919476, 10.407555], [4.100002, 3.919476, 13.319896], [4.100002, 3.919476, 16.232239], [4.100002, 3.919476, 19.14458], [-1.265398, 7.812603, 13.319896], [-1.265398, 7.812603, 16.232239], [-1.265398, 7.812603, 19.14458], [1.272725, 7.965719, 10.407555], [1.272725, 7.965719, 13.319896], [1.272725, 7.965719, 16.232239], [1.272725, 7.965719, 19.14458], [-1.411329, 11.659376, 13.319896], [-1.411329, 11.659376, 16.232239], [-1.411329, 11.659376, 19.14458], [2.913899, 3.954294, 11.863726], [2.913899, 3.954294, 14.776068], [2.913899, 3.954294, 17.68841], [-0.079295, 7.777785, 11.863726], [-0.079295, 7.777785, 14.776068], [-0.079295, 7.777785, 17.68841], [-0.079295, 7.777785, 0.0], [1.363612, 1.808365, 10.407555], [1.363612, 1.808365, 13.319896], [1.363612, 1.808365, 16.232239], [1.363612, 1.808365, 19.14458], [1.470992, 9.923715, 13.319896], [1.470992, 9.923715, 16.232239], [1.470992, 9.923715, 19.14458], [4.309773, 1.061557, 11.863726], [4.309773, 1.061557, 14.776068], [4.309773, 1.061557, 17.68841], [-1.47517, 10.670522, 11.863726], [-1.47517, 10.670522, 14.776068], [-1.47517, 10.670522, 17.68841], [-1.47517, 10.670522, 0.0], [-0.019249, 4.791314, 10.407555], [-0.019249, 4.791314, 13.319896], [-0.019249, 4.791314, 16.232239], [-0.019249, 4.791314, 19.14458], [2.853853, 6.940765, 13.319896], [2.853853, 6.940765, 16.232239], [2.853853, 6.940765, 19.14458]]}, "structure_after_relaxing_A": {"symbols": ["O", "O", "O", "O", "O", "O", "O", "O", "O", "O", "O", "O", "O", "O", "O", "O", "O", "O", "O", "O", "O", "O", "O", "O", "O", "O", "O", "O", "O", "O", "O", "O", "O", "O", "O", "O", "O", "O", "O", "O", "O", "O", "Al", "Al", "Al", "Al", "Al", "Al", "Al", "Al", "Al", "Al", "Ga", "Ga", "Ga", "Ga", "Ga", "Ga", "Ga", "Ga", "Ga", "Ga", "Ga", "Ga", "Ga", "Ga", "Ga", "Ga", "Ga", "Ga", "O", "O", "O", "O", "O", "O", "O", "O", "O", "O", "O", "O", "O", "O", "O", "O", "O", "O", "O", "O", "O", "O", "O", "O", "O", "O", "O", "O", "O", "O", "O", "O", "O", "O", "O", "O", "O", "O", "O", "O", "O", "O", "Al", "Al", "Al", "Al", "Al", "Al", "Al", "Al", "Al", "Al", "Al", "Al", "Al", "Al", "Al", "Al", "Al", "Al", "Al", "Al", "Al", "Ga", "Ga", "Ga", "Ga", "Ga", "Ga", "Ga"], "cell": [[5.738, 0.0, 0.0], [-2.903396, 11.732079, 0.0], [0.0, 0.0, 20.600752]], "positions": [[0.206755, 1.921379, 0.012574], [0.216209, 1.936491, 2.970853], [0.208004, 1.953868, 5.947174], [0.217209, 1.929398, 8.918374], [2.707876, 2.067302, 2.974061], [2.710891, 2.075685, 5.947174], [2.70765, 2.062191, 8.911838], [0.028731, 5.882736, 0.02317], [0.021518, 5.865472, 2.978126], [0.019542, 5.85516, 5.947174], [0.023146, 5.865361, 8.910525], [2.796223, 5.834783, 2.975695], [2.798989, 5.834285, 5.947174], [2.796081, 5.831213, 8.909377], [0.058313, 9.708614, -0.023702], [0.084858, 9.65508, 2.977955], [0.080509, 9.649936, 5.947174], [0.089407, 9.661266, 8.914467], [2.70624, 9.788383, 2.968589], [2.70541, 9.78351, 5.947174], [2.700693, 9.799131, 8.92491], [4.246531, 0.056909, 1.498869], [4.257364, 0.053898, 4.46038], [4.258223, 0.056862, 7.43477], [1.568172, 3.80712, 1.49168], [1.571164, 3.815975, 4.46038], [1.569909, 3.813183, 7.434318], [1.566839, 3.791233, 10.403214], [4.090012, 3.927011, 1.500082], [4.086894, 3.926455, 4.46038], [4.088521, 3.922658, 7.429143], [-1.268403, 7.780509, 1.496756], [-1.266184, 7.754303, 4.46038], [-1.267448, 7.760758, 7.429185], [-1.268619, 7.783736, 10.384768], [1.248899, 7.887131, 1.479581], [1.24166, 7.859703, 4.46038], [1.242748, 7.862515, 7.431259], [1.483984, -0.010299, 1.430191], [1.49133, 0.043348, 4.46038], [1.494246, 0.03872, 7.435328], [1.491612, -0.016057, 10.45163], [2.913095, 3.979968, 0.024012], [2.915782, 3.98687, 2.975532], [2.919724, 3.990357, 5.947174], [2.915822, 3.980763, 8.908936], [-0.108452, 7.726714, 2.981368], [-0.10968, 7.711602, 5.947174], [-0.102873, 7.726917, 8.907568], [1.371888, 1.86965, 1.485601], [1.368629, 1.90306, 4.46038], [1.370833, 1.8952, 7.432318], [1.495105, 9.875379, 1.467182], [1.4819, 9.856323, 4.46038], [1.482165, 9.862917, 7.433949], [1.490267, 9.893547, 10.420128], [4.314284, 1.094514, -0.003976], [4.318517, 1.123748, 2.978431], [4.317412, 1.122059, 5.947174], [4.318189, 1.119061, 8.925135], [-1.449763, 10.709886, 2.96335], [-1.453386, 10.705687, 5.947174], [-1.449709, 10.704617, 8.924943], [-0.027795, 4.792751, 1.496255], [-0.030738, 4.787496, 4.46038], [-0.031052, 4.787494, 7.430776], [2.853522, 6.915982, 1.499725], [2.850003, 6.906006, 4.46038], [2.850564, 6.909843, 7.427967], [2.853784, 6.915842, 10.383026], [0.169541, 1.872866, 11.865164], [0.170007, 1.836134, 14.776068], [0.168002, 1.846504, 17.690034], [2.753194, 2.023679, 11.858344], [2.750949, 2.001434, 14.776068], [2.752455, 2.008507, 17.69506], [2.70904, 2.054685, 0.01977], [0.030461, 5.881232, 11.854602], [0.040668, 5.899632, 14.776068], [0.038098, 5.894289, 17.692517], [2.797031, 5.829888, 11.856827], [2.793936, 5.832448, 14.776068], [2.795224, 5.836702, 17.691901], [2.794198, 5.837628, 0.020653], [0.061822, 9.709609, 11.900243], [0.083655, 9.730645, 14.776068], [0.079033, 9.724137, 17.688193], [2.703521, 9.871242, 11.924355], [2.664597, 9.895945, 14.776068], [2.670018, 9.885838, 17.679477], [2.700111, 9.875604, -0.049603], [4.254156, 0.092021, 10.438417], [4.248584, 0.076993, 13.316721], [4.245933, 0.072703, 16.232239], [4.243336, 0.039453, 19.099402], [1.564221, 3.771295, 13.325019], [1.561879, 3.76636, 16.232239], [1.564916, 3.787226, 19.137668], [4.092657, 3.921947, 10.379485], [4.099519, 3.917248, 13.316848], [4.100002, 3.919476, 16.232239], [4.094707, 3.923717, 19.159567], [-1.265164, 7.794836, 13.320116], [-1.265398, 7.812603, 16.232239], [-1.265228, 7.78964, 19.153392], [1.250316, 7.889072, 10.401415], [1.269015, 7.956606, 13.322139], [1.272725, 7.965719, 16.232239], [1.267674, 7.954092, 19.149556], [-1.40579, 11.677523, 13.330746], [-1.411329, 11.659376, 16.232239], [-1.412914, 11.684045, 19.143874], [2.917446, 3.966221, 11.854278], [2.913899, 3.954294, 14.776068], [2.913516, 3.965051, 17.693893], [-0.093482, 7.752299, 11.856287], [-0.079295, 7.777785, 14.776068], [-0.08527, 7.768889, 17.692478], [-0.098866, 7.753097, 0.02128], [1.368091, 1.85902, 10.407383], [1.364669, 1.823356, 13.32318], [1.363612, 1.808365, 16.232239], [1.369349, 1.836554, 19.139674], [1.466835, 9.915676, 13.335568], [1.470992, 9.923715, 16.232239], [1.468454, 9.899243, 19.128159], [4.313904, 1.093372, 11.878956], [4.309773, 1.061557, 14.776068], [4.309883, 1.06964, 17.678549], [-1.462752, 10.685887, 11.88097], [-1.47517, 10.670522, 14.776068], [-1.47579, 10.675119, 17.693289], [-1.463428, 10.690795, -0.003719], [-0.025181, 4.786947, 10.386793], [-0.020131, 4.789234, 13.319951], [-0.019249, 4.791314, 16.232239], [-0.023694, 4.791828, 19.155755], [2.849615, 6.937246, 13.315836], [2.853853, 6.940765, 16.232239], [2.848623, 6.936405, 19.156391]]}}, "run_times": ["r²SCAN relaxation of a strained layer in the DFT code, 2 runs (20 atoms): 21 to 28 s each on 16 vCPUs (AMD EPYC).", "r²SCAN bands and permittivity of a strained layer in the DFT code, 2 runs (20 atoms): 43 to 78 s each on 16 vCPUs (AMD EPYC).", "r²SCAN, HSE06, dielectric-dependent hybrid and spin–orbit levels of a strained layer in the DFT code, 2 runs (20 atoms): 82 to 87 s each on 16 vCPUs (AMD EPYC, Intel Xeon).", "r²SCAN relaxation of the superlattice (140 atoms): 156 s on 16 vCPUs (AMD EPYC)."]}